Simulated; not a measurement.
{"formula": "Li2PdTeO6", "space_group": "Pnn2", "property": "relaxed structure and formation energy", "method": {"name": "r²SCAN", "program": "dft", "known_error": "On oxides and halides in our tests, it missed measured formation enthalpies by 0.07 eV per atom and volumes by 1% on average. Its competing phases and elements may have used any of our builds. Put on one zero, their energies agreed within 0.13 meV per atom in nine of ten, but about one magnetic run in fifty ended in another state."}, "notes": ["A learned potential took the relaxation's first steps, and DFT finished it. No distortion of lower symmetry was looked for, except any that an order of spins or orbitals brings, so the crystal may be unstable against one.", "The values with spin–orbit coupling rest on a further run, with no atom moved. All the others leave it out.", "The hull is built from a list of measured and predicted phases of these elements, in the same method. Most of those were relaxed by a learned potential and then loosely by DFT, which in a few left the potential's cell as it was.", "In our tests the cohesive energies of 22 transition metals missed by 0.4 eV per atom on average, and a compound carries its elements' errors in proportion.", "A label such as Li1 counts that element's sites, in the structure's order.", "The formation energy is relative to bcc Li, fcc Pd (ferromagnetic in r²SCAN, unlike the real metal; the moments lower that metal by about 10 meV per Pd atom), trigonal Te and O₂ molecules.", "In our tests on compounds of Rh, Ir, Pd, Pt or Au with oxygen or a halogen, the gap in r²SCAN was typically 30 to 50% narrower than HSE06's, which may itself be too wide."], "values": {"formation_energy_eV_per_atom": -1.337, "energy_above_hull_meV_per_atom": 5, "cohesive_energy_eV_per_atom": 3.99, "band_gap_eV": 1.83, "gap_is_direct": true, "least_direct_gap_eV": 1.83, "density_g_per_cm3": 5.53, "volume_Å3_per_atom": 10.33, "magnetic_order": "none", "formation_energy_with_spin_orbit_eV_per_atom": -1.332, "band_gap_with_spin_orbit_eV": 1.84, "least_direct_gap_with_spin_orbit_eV": 1.84, "dimensions_of_bonding": 3, "is_polar": true, "nearest_neighbours_Å": {"Li–O": 1.91, "Te–O": 1.93, "Pd–O": 1.98}, "neighbours": {"Li1 and Li2": "6 O at 1.91 to 2.31 Å [LiO₆ octahedron, uneven bonds, angles 71 to 120°]", "Pd": "6 O (2 at 1.98, 2 at 1.99 and 2 at 2.02 Å) [PdO₆ octahedron, angles 80 to 96°]", "Te": "6 O (2 at 1.93, 2 at 1.94 and 2 at 1.96 Å) [TeO₆ octahedron, angles 82 to 98°]", "O1 and O2": "2 Li (1 at 1.91 to 1.95 and 1 at 2.24 to 2.31 Å), 1 Te at 1.94 to 1.96 Å and 1 Pd at 1.98 to 1.99 Å", "O3": "1 Te at 1.93 Å, 1 Pd at 2.02 Å and 2 Li at 2.14 Å"}, "shortest_distances_of_other_pairs_Å": {"Li–Li": 2.56, "Li–Pd": 3.09}, "lowest_mixture_of_other_formulas": [{"formula": "Li2TeO4", "space_group": "P4_122", "share_of_atoms": 0.7, "formation_energy_eV_per_atom": -1.68, "structure_is_from": "the Materials Project"}, {"formula": "PdO2", "space_group": "Pnnm", "share_of_atoms": 0.3, "formation_energy_eV_per_atom": -0.449, "structure_is_by_analogy": true}], "energy_above_that_mixture_meV_per_atom": -26}, "structure": {"cell": {"a": 4.824, "b": 5.139, "c": 8.337}, "sites": [["Li", "2a", 0, 0, 0], ["Li", "2b", 0, 0.5, 0.3966], ["Pd", "2a", 0, 0, 0.6033], ["Te", "2b", 0, 0.5, 0.7891], ["O", "4c", 0.2055, 0.334, 0.6148], ["O", "4c", 0.2102, 0.821, 0.7768], ["O", "4c", 0.2453, 0.3333, 0.9403]], "relaxed_in": "r²SCAN", "before_relaxation": {"source": "a calculated one from the Open Quantum Materials Database", "space_group": "Pnn2", "cell": {"a": 4.814, "b": 5.174, "c": 8.391}, "sites": [["Li", "2a", 0, 0, 0], ["Li", "2b", 0, 0.5, 0.4039], ["Pd", "2a", 0, 0, 0.6076], ["Te", "2b", 0, 0.5, 0.7932], ["O", "4c", 0.209, 0.3342, 0.6186], ["O", "4c", 0.2135, 0.8209, 0.7819], ["O", "4c", 0.2461, 0.3294, 0.9447]]}}, "notes_on_the_results": {"notes": ["Through its 6 O, Li1 shares faces with 2 Li, edges with 1 Pd and 2 Te, and corners with 4 Pd and 2 Te. Through its 6 O, Li2 shares faces with 2 Li, edges with 2 Pd and 1 Te, and corners with 2 Pd and 4 Te. Through its 6 O, Pd shares edges with 3 Li and 2 Te, and corners with 6 Li and 2 Te. Through its 6 O, Te shares edges with 3 Li and 2 Pd, and corners with 6 Li and 2 Pd.", "The crystal lies 5 meV per atom above another structure of this formula, one from our own calculations in space group R3. That structure has a formation energy of −1.342 eV per atom and 10.8 Å³ per atom, and is listed with 10 atoms in its primitive cell. On its own mesh of k-points, that structure's gap is 2.4 eV in r²SCAN.", "The relaxed crystal is itself among the listed phases, one from OQMD.", "No moments survive from a start with parallel spins.", "The band gap is direct, at the zone-boundary point k = (0.5, 0.5, 0.5). Here k is in the reciprocal axes of the conventional cell."]}, "run_times": {"relaxation_and_ground_state": ["The learned potential PET-MAD, first guess at the structure, which DFT may not use (20 atoms): 12 s on 4 vCPUs (Intel Xeon).", "r²SCAN single point, 3 runs (20 atoms): from 17 s (36 k-points) to 52 s (192 k-points) on 4 vCPUs (Intel Xeon), summing to 1.9 min.", "r²SCAN relaxation (20 atoms, 48 k-points, 7 steps): 42 s on 4 vCPUs (Intel Xeon).", "r²SCAN single point with band energies (20 atoms, 48 k-points, bands at 80 k-points): 13 s on 16 vCPUs (Intel Xeon).", "r²SCAN single point with band energies, 2 runs (20 atoms, 48 k-points): 26 s (bands at 14 k-points) and 29 s (bands at 19 k-points) on 4 vCPUs (Intel Xeon).", "r²SCAN+SOC single point with band energies (20 atoms, 36 k-points, bands at 14 k-points): 35 s on 16 vCPUs (Intel Xeon).", "Together these used 27 vCPU-minutes."]}}